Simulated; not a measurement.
{"formula": "AgCuCdSiSe4", "space_group": "I-4", "property": "point defect", "of": {"defect": "Pm on Cd's site"}, "method": {"name": "r²SCAN supercell at one k-point, searched from several starting structures in PBEsol, corrected for its size, and set against HSE06's band edges, with the 4f electrons of Pm held in the core, as many as Pm³⁺ has", "program": "VASP 6.6.1, with our DFT code for the band edges and the permittivity, and pydefect 0.10.1 for the correction", "known_error": "This sort of defect wasn't checked systematically, but donors' levels deeper than 0.1 eV were 0.4 eV from measured ones on average, and anion vacancies' 0.6 eV; any level at which the 4f shell of Pm gains or loses an electron is missing, and so is any charge that needs one; formation energies were 0.5 eV off for Schottky and Frenkel pairs, nearly all in halides, and a like calculation of neutral oxygen vacancies was 0.8 eV off."}, "notes": ["Charges from +1 to −1 were calculated, in a supercell of 48 atoms whose images lie 10.8 Å apart. There, at one mean-value k-point, away from Γ, VASP relaxed eleven defect structures with PBEsol, and then, with r²SCAN, the best at each charge that the defect held. A relaxation stops, often at its first step in the second functional, once it is predicted to gain under 4 meV more in the first or 8 meV in the second, and that gain is counted. One that runs out of steps may have up to 50 meV left. The size correction (after Kumagai and Oba) uses a static permittivity of 10.1 to 11.6 by axis.", "Only the nearest neighbours are listed, so longer bonds may be left out.", "The remaining notes are on the crystal's structure and ground state.", "r²SCAN puts Cu's and Ag's filled d levels too high, so such a compound's gap is typically 0.6 to 1.1 eV too narrow, and can close."], "caution": "Some of these results are doubtful; see the notes after them.", "structure": {"cell": {"a": 5.832, "c": 11.269}, "sites": [["Ag", "2a", 0, 0, 0], ["Cu", "2b", 0, 0, 0.5], ["Cd", "2c", 0, 0.5, 0.25], ["Si", "2d", 0, 0.5, 0.75], ["Se", "8g", 0.2054, 0.2622, 0.6265]], "relaxed_in": "r²SCAN", "starting_structure": "a calculated one from the Open Quantum Materials Database"}, "values": {"host_band_gap_eV": 1.37, "stable_charges": [1, 0], "transition_levels": [{"charges": "+1/0", "above_valence_band_eV": 1.36, "below_conduction_band_eV": 0.01, "kind": "shallow donor"}], "formation_energy_with_fermi_level_at_valence_band_top_eV": {"+1": 0.54, "0": 1.9}, "formation_energy_with_fermi_level_in_mid_gap_eV": 1.23, "growth_for_these_energies": {"favours_the_defect": "most", "chemical_potentials_from_elements_at_0_K_eV": {"Pm": -4.9, "Cd": -1.0}, "in_equilibrium_with": ["the phases into which the crystal would decompose, in its place", "elemental Ag", "solid Ag₈SiSe₆ from Alexandria", "solid Cd₄SiSe₆ from the Materials Project", "solid Cu₃SiSe₄ from OQMD", "solid SiSe₂ (structure by analogy)", "solid Pm₃CuSiSe₇ (structure by analogy)"]}}, "ground_state": {"method": "r²SCAN", "program": "our DFT code", "energy_above_hull_meV_per_atom": 12, "magnetic_order": "none"}, "notes_on_the_results": {"notes": ["Aligned by the mean electrostatic potential, HSE06's valence-band top lies 0.55 eV below r²SCAN's, and its conduction-band bottom 0.17 eV above r²SCAN's, whose gap is 0.66 eV with the supercell's settings. Unless it is said below, a deep level stays put while those edges move, so its depth changes by that edge's shift.", "The level (+1/0) is shallow: no deeper state of its electron was found by a search that began in PBEsol, and a hydrogen-like model with a calculated band mass of 0.13 free-electron masses binds it by roughly 0.014 eV.", "At a charge of +1, it has 4 Se at 2.84 Å, where Cd had 4 Se at 2.69 Å.", "These energies put the crystal 12 meV per atom above its competing phases of other formulas, which is within the functional's error, so it is taken as level with them, which narrows the chemical potentials' range or fixes them.", "The 4f electrons of Pm are held in the core, so any band edge, level or trapping that they would bring is left out. At a charge of −1 the extra electrons spread widely from each of the search's usual starting structures that settled in PBEsol, whose conduction band lies too low. So three distorted starting structures were relaxed again at a k-point where that band lies 0.46 eV higher. The lowest structure that kept those electrons localised was relaxed in r²SCAN at the usual k-point, and kept them there too.", "With the Fermi level at the valence-band top, the formation energy is 4.15 eV at a charge of −1. By these runs that charge is never stable, and in a larger cell the defect may not keep it."]}, "run_times": {"this_property": ["Our DFT code, r²SCAN single point (8 atoms, 4×4×4 k-mesh): 8 s on 4 vCPUs (AMD EPYC).", "Our DFT code, HSE06 single point with band energies (8 atoms, 75 k-points, bands at 1 k-point): 58 s on 16 vCPUs (AMD EPYC).", "Our DFT code, r²SCAN single point with band energies (8 atoms, 5×5×5 k-mesh, bands at 4 k-points): 15 s on 4 vCPUs (AMD EPYC).", "Our DFT code, r²SCAN DFPT Γ-point phonons, permittivity and Born charges with their ground state (8 atoms, 200 k-points, further k-points of its own for the field's response): 75 s on 16 vCPUs (AMD EPYC).", "pydefect, finite-size charge corrections, 13 runs: 2 to 3 s each on 4 vCPUs (AMD EPYC), summing to 34 s.", "Its runs, timed or not, include those on the perfect crystal, and any on an element, but not those behind its hull of competing phases."]}}